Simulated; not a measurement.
{"formula": "Dy2O3", "space_group": "Ia-3", "property": "a dopant's or impurity's charge states, levels and formation energy", "of": {"defect": "Sb on Dy's site", "site": ["Dy", "8a", 0, 0, 0]}, "series": ["Guests on Dy's site in Dy2O3 (Ia-3)", "Sb on Dy's site in different crystals"], "results": {"r²SCAN": {"method": {"name": "r²SCAN supercell at one k-point, searched from several starting structures in PBEsol, with more supplied afterwards, corrected for its size, and set against HSE06's band edges, with the energies of the states that are stable or nearly so from a larger supercell of 160 atoms", "program": "VASP 6.6.1 for the supercells and the alignment of the band edges, and our DFT code for the host's permittivities, gap in HSE06 and competing phases, with our own scripts for the search, the relaxations and the size correction", "known_error": "As it's run here, against 16 measured levels of s and p elements on a site (12 in Si or Ge), this method was 0.09 eV off on average, or 7% of the gap (34% at worst), where guessing mid-gap is 31% off. That passed our mark. It gave no value for 2 more. The tests of the method as it's run here weren't blind: the calculation, and our rules for which values count, were refined after results on those cases had been seen, though nothing was fitted to them. Formation energies were checked only for 8 interstitial 3d metals in Si, and were 0.43 eV (16%) from measured ones on average, and mostly too low.", "formation_energies": "They are VASP's, all lowered by 0.18 eV, which is our DFT code's difference from it on single points at a charge of +2, each with its own elements. That is because VASP's PAW files here are lighter. For these runs in our DFT code, VASP's structures were stretched evenly by 0.67% in length, to its own lattice for this crystal. At a charge of −6 the shifted energy still lies about 0.43 eV above our DFT code's."}, "values": {"host_band_gap_in_HSE06_eV": 5.45, "stable_charges": null, "transition_levels": [{"charges": "+2/0", "above_valence_band_eV": 3.16, "below_conduction_band_eV": 2.29}, {"charges": "0/-2", "above_valence_band_eV": 4.58, "below_conduction_band_eV": 0.87}, {"charges": "-2/-4", "above_valence_band_eV": null, "below_conduction_band_eV": null}, {"charges": "-4/-5", "above_valence_band_eV": null, "below_conduction_band_eV": null}, {"charges": "-5/-6", "above_valence_band_eV": 5.11, "below_conduction_band_eV": 0.34}], "formation_energy_with_fermi_level_at_valence_band_top_eV": {"+2": -4.78, "+1": -1.24, "0": 1.54, "-1": 6.29, "-2": 10.7, "-4": null, "-5": 24.61, "-6": 29.73}, "formation_energy_with_fermi_level_in_mid_gap_eV": 0.67, "growth_for_these_energies": {"favours_the_defect": "most", "chemical_potentials_from_elements_at_0_K_eV": {"Sb": 0.0, "Dy": -5.45}, "in_equilibrium_with": ["elemental Sb", "solid Dy₃SbO₇ (structure by analogy)"]}, "unpaired_electrons_outside_4f_shells": {"+2": 0, "0": 0, "-2": 0, "-4": 0, "-5": 1, "-6": 0}, "capture_of_a_carrier": {"charge_before": 0, "captures": "hole", "zero_phonon_line_eV": 2.78, "relaxation_energy_eV": 1.19, "mean_phonon_energy_meV": 52, "huang_rhys_factor": 23.0, "classical_barrier_to_nonradiative_capture_eV": 0.53, "emission_peak_if_radiative_eV": 1.59, "emission_width_at_300_K_eV": 0.67}}, "bader_charges": {"method": "Bader's partition of r²SCAN's density in our DFT code, on VASP's structures and spins, in units of e. They are usually much smaller than formal charges. For these runs in our DFT code, VASP's structures were stretched evenly by 0.67% in length, to its own lattice for this crystal.", "by_the_cell's_charge": {"+2": {"guest": 2.98, "atom_that_it_replaces": 2.17, "nearest_neighbours": [{"element": "O", "count": 6, "mean_charge": -1.38, "in_the_perfect_crystal": -1.44}]}, "0": {"guest": 1.91, "atom_that_it_replaces": 2.17, "nearest_neighbours": [{"element": "O", "count": 6, "mean_charge": -1.4, "in_the_perfect_crystal": -1.44}]}, "−2": {"guest": 0.7, "atom_that_it_replaces": 2.17, "nearest_neighbours": [{"element": "O", "count": 3, "mean_charge": -1.39, "in_the_perfect_crystal": -1.44}]}, "−5": {"guest": -1.21, "atom_that_it_replaces": 2.17, "nearest_neighbours": [{"element": "Dy", "count": 6, "mean_charge": 2.08, "in_the_perfect_crystal": 2.16}, {"element": "O", "count": 6, "mean_charge": -1.43, "in_the_perfect_crystal": -1.44}]}, "−6": {"guest": -1.75, "atom_that_it_replaces": 2.17, "nearest_neighbours": [{"element": "Dy", "count": 5, "mean_charge": 2.06, "in_the_perfect_crystal": 2.16}, {"element": "O", "count": 6, "mean_charge": -1.43, "in_the_perfect_crystal": -1.44}]}}}, "second_code": {"method": "Our DFT code repeated the stable states in r²SCAN as single points on VASP's structures and spins, with its own PAW files and its own energies of the elements. It then searched each for a lower electronic state, with the spin free and the atoms held. The structures, the band edges, any change in a larger supercell and any hydrogen-like estimate are taken from the first calculation, so those aren't checked. For these runs in our DFT code, VASP's structures were stretched evenly by 0.67% in length, to its own lattice for this crystal.", "levels_above_valence_band": {"(+2/0)": {"VASP_eV": 3.16, "dft_eV": 3.16, "difference_as_percent_of_the_gap": 0.0}, "(0/−2)": {"VASP_eV": 4.58, "dft_eV": 4.52, "difference_as_percent_of_the_gap": -1.1}, "(−5/−6)": {"VASP_eV": 5.11, "dft_eV": 5.01, "difference_as_percent_of_the_gap": -1.8}}, "formation_energy_from_the_elements_in_mid_gap": {"VASP_eV": 6.3, "dft_eV": 6.12, "difference_as_percent": -2.9}, "search_by_charge": {"+2": "It found no state more than 0.05 eV lower.", "0": "It found no state more than 0.05 eV lower.", "−2": "It found no state more than 0.05 eV lower.", "−5": "It found no state more than 0.05 eV lower.", "−6": "It found no state more than 0.05 eV lower."}}, "g0w0": {"method": "Our DFT code ran G₀W₀ from r²SCAN, without spin–orbit coupling, on the host's own cell, with a k-mesh of 2×2×2, and on the defect's closed shells, with the supercell's 80 sites and one k-point. A closed shell's quasiparticle gives the level with the atoms held, and our own code corrects that for the cell's size, taking its charge as a point. VASP's energy of the relaxation that follows is added where an electron leaves, and subtracted where one arrives. A level that takes several electrons at once is the mean of its steps. These levels weren't converged in the cell's size or checked against measurements, and a d or f level can depend strongly on the functional from which G₀W₀ starts.", "host's_gap_eV": 5.9, "levels": {"(+2/0)": {"r²SCAN's_level_as_percent_of_HSE06's_gap": 58, "G₀W₀'s_level_above_its_valence_band_eV": 3.32, "as_percent_of_its_gap": 56, "steps": [{"from_charge": 2, "to_charge": 1, "G₀W₀'s_level_with_the_atoms_held_eV": 4.87, "r²SCAN's_relaxation_energy_eV": 1.06, "change_in_a_larger_supercell_eV": 0.01}, {"from_charge": 0, "to_charge": 1, "G₀W₀'s_level_with_the_atoms_held_eV": 1.64, "r²SCAN's_relaxation_energy_eV": 1.19, "change_in_a_larger_supercell_eV": -0.01}]}, "(0/−2)": {"r²SCAN's_level_as_percent_of_HSE06's_gap": 84, "G₀W₀'s_level_above_its_valence_band_eV": 4.75, "as_percent_of_its_gap": 80, "steps": [{"from_charge": 0, "to_charge": -1, "G₀W₀'s_level_with_the_atoms_held_eV": 6.02, "r²SCAN's_relaxation_energy_eV": 1.0, "change_in_a_larger_supercell_eV": -0.02}, {"from_charge": -2, "to_charge": -1, "G₀W₀'s_level_with_the_atoms_held_eV": 3.51, "r²SCAN's_relaxation_energy_eV": 1.05, "change_in_a_larger_supercell_eV": -0.06}]}, "(−5/−6)": {"r²SCAN's_level_as_percent_of_HSE06's_gap": 94, "G₀W₀'s_level_above_its_valence_band_eV": 5.3, "as_percent_of_its_gap": 90, "steps": [{"from_charge": -6, "to_charge": -5, "G₀W₀'s_level_with_the_atoms_held_eV": 4.58, "r²SCAN's_relaxation_energy_eV": 0.74, "change_in_a_larger_supercell_eV": -0.01}]}}}}, "HSE06": {"method": {"name": "HSE06 supercell at one k-point, with the atoms relaxed from where r²SCAN left them after a search in PBEsol, and also from where the other hybrid did, and from the structures that were supplied afterwards, and corrected for its size, with r²SCAN's changes of energy in a larger supercell of 160 atoms", "program": "Our DFT code, after the semilocal runs in VASP 6.6.1, with our own scripts for the search, the relaxations and the size correction", "known_error": "As it's run here, against 18 measured levels of s and p elements on a site (13 in Si or Ge), this method was 0.08 eV off on average, or 9% of the gap (36% at worst), and mostly too high, where guessing mid-gap is 32% off. That passed our mark. The tests of the method as it's run here weren't blind: the calculation, and our rules for which values count, were refined after results on those cases had been seen, though nothing was fitted to them."}, "values": {"host_band_gap_eV": 5.46, "stable_charges": null, "transition_levels": [{"charges": "+2/0", "above_valence_band_eV": 3.25, "below_conduction_band_eV": 2.22}, {"charges": "0/-5", "above_valence_band_eV": null, "below_conduction_band_eV": null}, {"charges": "-5/-6", "above_valence_band_eV": 5.04, "below_conduction_band_eV": 0.42}]}}, "DD-RSH-CAM": {"method": {"name": "DD-RSH-CAM supercell at one k-point, with the atoms relaxed from where r²SCAN left them after a search in PBEsol, and also from where the other hybrid did, and from the structures that were supplied afterwards, and corrected for its size, with r²SCAN's changes of energy in a larger supercell of 160 atoms", "program": "Our DFT code, after the semilocal runs in VASP 6.6.1, with our own scripts for the search, the relaxations and the size correction", "known_error": "As it's run here, against 16 measured levels of s and p elements on a site (13 in Si or Ge), this method was 0.10 eV off on average, or 10% of the gap (42% at worst), and mostly too high, where guessing mid-gap is 31% off. That passed our mark. It gave no value for 2 more. The tests of the method as it's run here weren't blind: the calculation, and our rules for which values count, were refined after results on those cases had been seen, though nothing was fitted to them."}, "values": {"host_band_gap_eV": 6.73, "stable_charges": null, "transition_levels": [{"charges": "+2/0", "above_valence_band_eV": 4.38, "below_conduction_band_eV": 2.34}, {"charges": "0/-5", "above_valence_band_eV": null, "below_conduction_band_eV": null}, {"charges": "-5/-6", "above_valence_band_eV": 5.94, "below_conduction_band_eV": 0.79}]}}}, "formation_energy_from_the_elements_in_mid_gap": {"about": "The guest comes from its element at 0 K, and any atom that it replaces returns to its own, so no compound limits their chemical potentials. The Fermi level is in the middle of HSE06's gap, and each method has its own lowest charge there. The elements have r²SCAN's structures and magnetic orders in each method, but for weak moments and moves worth under 0.05 eV, and any change that r²SCAN found in a larger supercell is added in each. Unless it's noted otherwise, the r²SCAN and rev-vdW-DF2 values are VASP's, shifted by our DFT code's difference from it on single points in r²SCAN. The HSE06 value comes from the same code and supercells as its levels, with no dispersion forces. The rev-vdW-DF2 value comes from single points in VASP on r²SCAN's structures and spins, at each charge within 0.5 eV of the lowest in r²SCAN. HSE06's and rev-vdW-DF2's formation energies haven't been checked against measurements. The 4f electrons of Dy are held in the core, in the metal too, which may move all these values alike by some tenths of an eV.", "r²SCAN": {"program": "VASP, shifted towards our DFT code", "charge": 2, "energy_eV": 6.12}, "HSE06": {"no_value": "It isn't settled in this method."}, "rev-vdW-DF2": {"program": "VASP, shifted towards our DFT code", "charge": 2, "energy_eV": 6.14}, "agreement": {"on_the_sign": "they agree", "spread_eV": 0.02, "spread_as_percent_of_the_mean_size": 0}}, "explaining_quantities": {"about": "These are for the first supercell, and the charges that came out stable, except those whose energy is only an estimate. Each functional relaxes from the last one's structure, and stops once it's predicted to gain under 8 meV more (16 in r²SCAN, after its first step), so distances may be a few hundredths of an Å off its own minimum, or still the last one's. One k-point can split bonds that should be equal, by as much as 6% for a soft centre in a narrow gap, and so a splitting of that size doesn't show a real distortion. A guest's move off its site may be false too. Orbitals are Kohn–Sham ones at the supercell's one k-point, which misses the band edges, and count from that functional's own valence-band top with no correction for the cell's charge, so they aren't transition levels. The nearest atoms needn't all be bonded.", "host_band_edges_on_r²SCAN's_structure_with_the_mean_potentials_aligned": {"r²SCAN": {"valence_band_top_eV": 0.0, "conduction_band_bottom_eV": 4.52}, "HSE06": {"valence_band_top_eV": -0.75, "conduction_band_bottom_eV": 4.7}}, "host_static_permittivity_in_r²SCAN_principal_values": [12.7, 12.7, 12.7], "r²SCAN": {"moments_and_shares": "within VASP's atomic spheres", "nearest_atoms_of_the_replaced_atom_Å": {"O": [2.28, 2.28, 2.28, 2.28, 2.28, 2.28]}, "by_charge": {"+2": {"is_settled": false, "nearest_atoms_Å": {"O": [2.03, 2.03, 2.03, 2.03, 2.03, 2.03]}, "guest_off_its_site_Å": 0.01, "largest_move_of_a_host_atom_Å": 0.28, "the_cell's_moment_μB": 0, "highest_filled_orbital": {"eV": -0.11, "percent_on_the_guest": 0}, "lowest_empty_orbital": {"eV": 3.78, "percent_on_the_guest": 25}}, "0": {"is_settled": false, "no_atom_moved_in_this_functional": true, "nearest_atoms_Å": {"O": [2.27, 2.28, 2.3, 2.33, 2.36, 2.37]}, "guest_off_its_site_Å": 0.03, "largest_move_of_a_host_atom_Å": 0.1, "the_cell's_moment_μB": 0, "highest_filled_orbital": {"eV": 1.51, "percent_on_the_guest": 25}, "lowest_empty_orbital": {"eV": 4.56, "percent_on_the_guest": 32}}, "-2": {"is_settled": false, "no_atom_moved_in_this_functional": true, "nearest_atoms_Å": {"O": [2.25, 2.25, 2.26, 3.07, 3.08, 3.09]}, "guest_off_its_site_Å": 0.83, "largest_move_of_a_host_atom_Å": 0.38, "the_cell's_moment_μB": 0, "highest_filled_orbital": {"eV": 2.91, "percent_on_the_guest": 43}, "lowest_empty_orbital": {"eV": 5.07, "percent_on_the_guest": 1}}, "-5": {"is_settled": false, "nearest_atoms_Å": {"Dy": [3.13, 3.15, 3.44, 3.45, 3.63, 3.66], "O": [3.17, 3.19, 3.23, 3.39, 3.41, 3.64]}, "guest_off_its_site_Å": 0.9, "largest_move_of_a_host_atom_Å": 2.22, "the_cell's_moment_μB": 1, "moment_on_the_guest_μB": 0.34, "highest_filled_orbital": {"eV": 2.06}, "lowest_empty_orbital": {"eV": 3.39}}, "-6": {"is_settled": false, "nearest_atoms_Å": {"Dy": [3.03, 3.09, 3.46, 3.53, 3.57, 3.71], "O": [3.31, 3.38, 3.39, 3.52, 3.56, 3.68]}, "guest_off_its_site_Å": 0.84, "largest_move_of_a_host_atom_Å": 2.24, "the_cell's_moment_μB": 0, "highest_filled_orbital": {"eV": 2.88, "percent_on_the_guest": 46}, "lowest_empty_orbital": {"eV": 4.96, "percent_on_the_guest": 1}}}}, "HSE06": {"moments_and_shares": "Hirshfeld's and Voronoi's, in our DFT code", "nearest_atoms_of_the_replaced_atom_Å": {"O": [2.28, 2.28, 2.28, 2.28, 2.28, 2.28]}, "by_charge": {"+2": {"is_settled": false, "nearest_atoms_Å": {"O": [2.01, 2.01, 2.01, 2.01, 2.01, 2.01]}, "guest_off_its_site_Å": 0.0, "largest_move_of_a_host_atom_Å": 0.3, "the_cell's_moment_μB": 0, "highest_filled_orbital": {"eV": -0.12, "percent_on_the_guest": 0}, "lowest_empty_orbital": {"eV": 4.95, "percent_on_the_guest": 14}}, "0": {"is_settled": false, "nearest_atoms_Å": {"O": [2.09, 2.1, 2.12, 2.48, 2.53, 2.55]}, "guest_off_its_site_Å": 0.07, "largest_move_of_a_host_atom_Å": 0.3, "the_cell's_moment_μB": 0, "highest_filled_orbital": {"eV": 1.77, "percent_on_the_guest": 28}, "lowest_empty_orbital": {"eV": 5.81, "percent_on_the_guest": 8}}, "-5": {"is_settled": false, "nearest_atoms_Å": {"Dy": [3.1, 3.13, 3.43, 3.43, 3.62, 3.64], "O": [3.12, 3.17, 3.19, 3.38, 3.39, 3.62]}, "guest_off_its_site_Å": 0.92, "largest_move_of_a_host_atom_Å": 2.2, "the_cell's_moment_μB": 1, "moment_on_the_guest_μB": 0.62, "highest_filled_orbital": {"eV": 2.5, "percent_on_the_guest": 56}, "lowest_empty_orbital": {"eV": 4.34, "percent_on_the_guest": 54}}, "-6": {"is_settled": false, "nearest_atoms_Å": {"Dy": [3.03, 3.06, 3.45, 3.52, 3.54, 3.68], "O": [3.27, 3.36, 3.36, 3.51, 3.54, 3.67]}, "guest_off_its_site_Å": 0.84, "largest_move_of_a_host_atom_Å": 2.23, "the_cell's_moment_μB": 0, "highest_filled_orbital": {"eV": 3.27, "percent_on_the_guest": 56}, "lowest_empty_orbital": {"eV": 5.91, "percent_on_the_guest": 1}}}}, "DD-RSH-CAM": {"moments_and_shares": "Hirshfeld's and Voronoi's, in our DFT code", "nearest_atoms_of_the_replaced_atom_Å": {"O": [2.28, 2.28, 2.28, 2.28, 2.28, 2.28]}, "by_charge": {"+2": {"is_settled": false, "nearest_atoms_Å": {"O": [2.0, 2.0, 2.0, 2.0, 2.0, 2.0]}, "guest_off_its_site_Å": 0.0, "largest_move_of_a_host_atom_Å": 0.31, "the_cell's_moment_μB": 0, "highest_filled_orbital": {"eV": -0.12, "percent_on_the_guest": 0}, "lowest_empty_orbital": {"eV": 6.41, "percent_on_the_guest": 10}}, "0": {"is_settled": false, "nearest_atoms_Å": {"O": [2.07, 2.08, 2.1, 2.47, 2.52, 2.55]}, "guest_off_its_site_Å": 0.07, "largest_move_of_a_host_atom_Å": 0.31, "the_cell's_moment_μB": 0, "highest_filled_orbital": {"eV": 2.17, "percent_on_the_guest": 32}, "lowest_empty_orbital": {"eV": 7.1, "percent_on_the_guest": 6}}, "-5": {"is_settled": false, "nearest_atoms_Å": {"Dy": [3.13, 3.15, 3.44, 3.45, 3.62, 3.65], "O": [3.13, 3.17, 3.2, 3.4, 3.41, 3.64]}, "guest_off_its_site_Å": 0.89, "largest_move_of_a_host_atom_Å": 2.21, "the_cell's_moment_μB": 1, "moment_on_the_guest_μB": 0.63, "highest_filled_orbital": {"eV": 2.85, "percent_on_the_guest": 58}, "lowest_empty_orbital": {"eV": 5.66, "percent_on_the_guest": 55}}, "-6": {"is_settled": false, "nearest_atoms_Å": {"Dy": [3.03, 3.08, 3.47, 3.53, 3.56, 3.68], "O": [3.28, 3.37, 3.39, 3.53, 3.57, 3.68]}, "guest_off_its_site_Å": 0.83, "largest_move_of_a_host_atom_Å": 2.23, "the_cell's_moment_μB": 0, "highest_filled_orbital": {"eV": 3.71, "percent_on_the_guest": 58}, "lowest_empty_orbital": {"eV": 7.22, "percent_on_the_guest": 1}}}}}, "structure": {"host": {"relaxed_in": "r²SCAN", "relaxed_by": "VASP 6.6.1", "cell": {"a": 10.599}, "sites": [["Dy", "8a", 0, 0, 0], ["Dy", "24d", 0.2823, 0, 0.25], ["O", "48e", 0.0986, 0.1412, 0.6295]], "starting_structure": "a calculated one from the Materials Project"}, "defect_in_r²SCAN": {"supercell_vectors_Å": [[0.0, 0.0, -10.599], [0.0, 10.599, 0.0], [10.599, 0.0, 0.0]], "the_16_nearest_atoms_from_the_guest_by_charge_Å": {"+2, not settled": [["O", 0.83, -1.34, -1.27], ["O", 1.27, -0.83, 1.35], ["O", 1.34, 1.27, -0.83], ["O", -1.27, 0.83, -1.34], ["O", -1.35, -1.27, 0.83], ["O", -0.84, 1.34, 1.27], ["Dy", 2.66, -2.29, -0.02], ["Dy", 2.28, 0.02, -2.66], ["Dy", 0.02, -2.66, 2.29], ["Dy", -0.03, 2.66, -2.29], ["Dy", -2.3, -0.02, 2.66], ["Dy", -2.67, 2.29, 0.02], ["Dy", 2.99, 0.05, 2.66], ["Dy", 2.65, 3.0, 0.05], ["Dy", -0.05, -2.66, -3.0], ["Dy", 0.04, 2.66, 3.0]], "0, not settled": [["O", 1.36, -1.01, 1.51], ["O", 1.5, 1.38, -1.02], ["O", -1.04, 1.52, 1.38], ["O", 1.11, -1.52, -1.38], ["O", -1.55, -1.39, 1.13], ["O", -1.41, 1.14, -1.54], ["Dy", 2.32, 0.01, -2.63], ["Dy", -0.01, -2.63, 2.33], ["Dy", 2.67, -2.3, 0.02], ["Dy", -2.65, 2.33, 0.0], ["Dy", 0.0, 2.68, -2.3], ["Dy", -2.31, 0.03, 2.68], ["Dy", 0.0, -2.63, -2.98], ["Dy", -2.65, -2.98, 0.02], ["Dy", -3.0, 0.02, -2.64], ["Dy", 3.0, 0.03, 2.67]], "-2, not settled": [["O", -1.68, 1.14, 0.95], ["O", 1.14, 0.96, -1.69], ["O", 0.96, -1.69, 1.15], ["O", -1.98, 0.82, -2.19], ["O", -2.2, -1.99, 0.82], ["O", 0.83, -2.21, -2.0], ["Dy", -0.4, 2.13, 2.49], ["Dy", 2.13, 2.49, -0.41], ["Dy", 2.49, -0.41, 2.13], ["O", 0.54, 3.41, 0.92], ["O", 0.92, 0.54, 3.41], ["O", 3.42, 0.92, 0.54], ["Dy", -2.83, -0.48, 2.19], ["Dy", -0.47, 2.19, -2.83], ["Dy", 2.19, -2.84, -0.47], ["Dy", -3.13, 1.84, -0.55]], "-5, not settled": [["Dy", 0.11, -1.8, 2.56], ["Dy", 2.71, -1.61, -0.03], ["O", 1.67, 2.41, -1.2], ["O", -1.53, 2.25, -1.66], ["O", -1.25, 2.56, 1.52], ["O", 1.44, -2.72, -1.42], ["O", -1.24, -2.87, -1.37], ["Dy", 0.04, -1.87, -2.89], ["Dy", -2.78, -2.04, 0.11], ["Dy", 2.37, 0.97, -2.57], ["O", 1.62, -2.98, 1.31], ["Dy", -2.39, 0.92, 2.61], ["O", -1.39, -3.24, 1.56], ["O", -3.63, -0.53, 1.49], ["Dy", -2.9, 0.92, -2.6], ["O", -3.8, -0.49, -1.16]], "-6, not settled": [["Dy", 0.07, -1.86, 2.39], ["Dy", 2.61, -1.65, -0.17], ["O", 1.72, 2.43, -1.45], ["O", -1.44, 2.69, 1.45], ["O", -1.64, 2.28, -1.91], ["Dy", -2.77, -2.08, -0.04], ["O", 1.42, -2.8, -1.59], ["Dy", -2.41, 0.88, 2.43], ["O", -1.28, -2.95, -1.54], ["Dy", 0.0, -1.92, -3.02], ["O", 1.63, -3.09, 1.16], ["Dy", 2.34, 0.91, -2.73], ["O", -1.42, -3.34, 1.42], ["O", 1.43, -0.61, 3.61], ["O", -3.67, -0.59, 1.33], ["O", -1.27, -0.71, 3.69]]}}}, "notes": {"on all the methods": ["Charges from +2 to −6 were calculated, in a supercell of 80 atoms whose images lie 10.6 Å apart. There, at one mean-value k-point, away from Γ, VASP relaxed 67 defect structures with PBEsol, and then, with r²SCAN, the best at each charge that the defect held. A relaxation stops, often at its first step in the second functional, once it is predicted to gain under 4 meV more in the first or 8 meV in the second (16 after its first step), and that gain is counted. One that runs out of steps may have up to 50 meV left. The size correction (after Kumagai and Oba) uses a static permittivity of 12.7. Of the structures in PBEsol, 28 began from random distortions on the reported site, at charges of +2, +1, 0, −1 and −2. Where PBEsol left other forms near the best there, the lowest few were relaxed in r²SCAN too. Last, eight in PBEsol began from the best structure of a nearby charge. That stage found no clearly lower state that is counted. After all that, four more structures on the reported site were supplied, since other runs of ours suggested a lower state or a further stable charge. At −6 there was one that we had relaxed from the same defect's structure in a like crystal. At −3, −4 and −5 there were three that we had relaxed from the structure that was supplied at the next charge. Each was relaxed in r²SCAN in the first supercell and, if it was sound there, in the larger one, which decides. At −3, −4, −5 and −6 it gave the only state that the defect holds by itself in r²SCAN. This study's search in PBEsol hadn't reached −3, −4, −5 and −6. Any other site is compared with this one as it was before those finds. Each of two sites of Dy had its own search through the charges. The numbers here are for the site Dy1, on which the defect costs least in r²SCAN, to within 0.05 eV, at a charge of 0.", "The levels on the other site are only for information, and are from r²SCAN's energies in the first supercell, counted from HSE06's valence-band top. On Dy2 it costs 0.22 eV more in mid-gap, and has (+2/0) at 3.12 eV.", "Only the nearest neighbours are listed, so longer bonds may be left out.", "An element's sites are numbered in the order in which the structure lists them.", "Every value leaves out spin–orbit coupling, which in r²SCAN narrows the host's gap by 0.02 eV (0%).", "The host was relaxed with its symmetry kept. On a coarser k-mesh that both codes took, VASP's gap with the supercell's PAW files differs from our DFT code's in HSE06 by +0.041 eV (+0.7%), and in DD-RSH-CAM by +0.044 eV (+0.7%). The conduction-band bottom is set by our DFT code's gap, so depths below it from VASP's cells would change by as much against VASP's own.", "DD-RSH-CAM's share of exact exchange comes from the electronic permittivity in r²SCAN, and wasn't made self-consistent. Fitted to the screening in the random-phase approximation on r²SCAN's bands, its inverse range is 1.41 Å⁻¹.", "The search can still miss a lower structure. In 91 settled defects of a random sample, twelve further random starting structures at each charge that they held lowered the least energy at some Fermi level by over 0.1 eV in 11, in r²SCAN's first supercell. The median of those falls was 0.4 eV (17% of the gap), and the largest 1.9 eV. Counting unstable charges too, 27 of 424 states fell by over 0.1 eV. This record's values include no such further random structures.", "Our DFT code ran the hybrids, and any G₀W₀, on VASP's lattice, where its own r²SCAN has this crystal under a pressure of 3.3 GPa. ", "To scale any error here, 0.1 eV is 1.8% of this crystal's gap in HSE06. The tests and other runs of ours that the methods' notes cite mostly used earlier builds of the programs."], "on r²SCAN": ["Aligned by the mean electrostatic potential, HSE06's valence-band top lies 0.75 eV below r²SCAN's, and its conduction-band bottom 0.18 eV above r²SCAN's, whose gap is 4.52 eV with the supercell's settings. The 4f electrons of Dy are held in the core, so any band edge, level or trapping that they would bring is left out. Unless it is said below, a deep level stays put while those edges move, so its depth changes by that edge's shift.", "With r²SCAN, VASP also relaxed the states that are stable or nearly so in a larger supercell, of 160 atoms whose images lie 15.0 Å apart, and corrected them likewise. That changed their energies by −0.01 eV at +2, 0.00 eV at +1, 0.00 eV at 0, −0.03 eV at −1, −0.09 eV at −2, +0.15 eV at −3, +0.11 eV at −4, +0.11 eV at −5 and +0.09 eV at −6. The results include those changes, while the structures and the relaxation that follows a capture are the first cell's. Any other charge takes the change of the nearest one that was repeated. Counting from the valence-band top, the first cell alone gave (+2/0) at 3.16 eV; (0/−5) at 4.59 eV; (−5/−6) at 5.12 eV. Not all of that is settled.", "The level (+2/0) takes more than one electron at once (negative U), and there the charge +1 lies 0.38 eV higher. The level (0/−2) takes more than one electron at once (negative U), and there the charge −1 lies 0.18 eV higher.", "At a charge of +2, it has 6 O at 2.03 Å, where Dy had 6 O at 2.28 Å. At a charge of 0, it has 6 O at 2.27 to 2.37 Å, where Dy had 6 O at 2.28 Å. At a charge of −2, it has 3 O at 2.25 Å, where Dy had 6 O at 2.28 Å (of which 3 O are now 3.08 Å away), and lies 0.8 Å off the site. At a charge of −5, with one unpaired electron and 56% of the atoms' spin on one Sb, it has 6 Dy at 3.13 to 3.66 Å and 6 O at 3.17 to 3.64 Å, where Dy had 6 O at 2.28 Å and 2 Dy at 3.51 Å (of which 2 O are now 3.96 to 4.06 Å away), and lies 0.9 Å off the site, and 3 O atoms have moved 2.2 Å away from the defect's site. At a charge of −6, it has 5 Dy at 3.03 to 3.57 Å and 6 O at 3.31 to 3.68 Å, where Dy had 6 O at 2.28 Å and 1 Dy at 3.51 Å (of which 2 O are now 3.94 Å away), and lies 0.8 Å off the site, and 3 O atoms have moved 2.2 Å away from the defect's site.", "At a charge of −4 it or the atoms near it can rearrange, but the best such structure that was found misses being stable by 0.21 eV where it comes nearest: it has 1 O at 2.17 Å, where Dy had 6 O at 2.28 Å (of which 5 O are now 3.10 to 4.46 Å away), and lies 0.9 Å off the site, and 3 O atoms have moved 2.1 to 2.2 Å away from the defect's site.", "At a charge of 0 the defect can capture a hole from the valence-band top, which frees 2.78 eV. The atoms then move, by 2.0 amu^½ Å in mass-weighted distance, and give 1.19 eV to phonons, so the emission peaks at 1.59 eV. Of that relaxation, 0.30 eV is the correction for the cell's size, mostly for the ions' polarisation beyond it. The motion and its forces are only those within the cell. By the forces that set off that motion, the phonons' mean energy is 52 meV, and so the Huang–Rhys factor is 23. That makes the band 0.58 eV wide at half its height in the cold, and 0.67 eV at 300 K. The two states' parabolas cross 0.53 eV up, which is the classical barrier to capture without light. Any error in HSE06's gap passes into these energies. This capture is at the level (+1/0), 2.78 eV above the valence-band top and 2.68 eV below the conduction-band bottom. That isn't among the levels above, since the state at a charge of +1 misses being stable by 0.38 eV where it comes nearest. In that state, with one unpaired electron, it has 6 O at 2.18 Å, where Dy had 6 O at 2.28 Å. Stiff modes rule the phonons' mean energy, so the Huang–Rhys factor is a lower bound. The hole is taken from its band's edge, though by this method it first traps itself in this crystal, by 0.48 eV, which would lower the zero-phonon line by as much. In our tests of an earlier version of this method in GaN, emission peaks were 0.15 to 0.9 eV too low, or 4 to 26% of its gap.", "At a charge of −6 the correction for the cell's size is 3.5 eV. It takes the charge as a point, and hasn't been tested here at so high a charge, so what rests on that state is less sure than usual. The study stops at a charge of −6, though the defect may have room for more electrons. So a level may be missing, and the formation energy too high where the Fermi level is high.", "The closed shell at a charge of −4 came out unstable beside a stable open one, from whose structure it may not have been started. So a lower form or spin of it may have been missed, and its energy and levels aren't settled.", "These numbers aren't settled, and are only for information. The charges that came out stable are +2, 0, −2, −5 and −6. With the Fermi level at the valence-band top, the formation energy came out at 20.18 eV at a charge of −4. Counted from the valence-band top, the runs put the level (−2/−5) at 4.64 eV.", "With the Fermi level at the valence-band top, the formation energy is 16.34 eV at a charge of −3. By these runs that charge is never stable.", "O₂ is taken as no richer than at 1000 K and 1 bar, and all else is at 0 K. With the Fermi level less than 2.39 eV above the valence-band top, or less than 0.53 eV below the conduction-band bottom, its energy is below zero, so it would form until it had pushed the Fermi level back.", "The size correction reaches 3.5 eV in the first supercell, so the energy at a charge of −5 and −6 is less sure. HSE06 often makes so wide a gap too narrow, by a few tenths of an eV or, in the widest, by over 2 eV, so levels may lie further from one edge or both than is given, and one just inside the true gap may be missed. The edges' error also passes into the formation energies of charged states, and of those with a shallow or localised carrier.", "The chemical potentials rest on energies at 0 K in r²SCAN, by our DFT code, of the elements, the host and any competing phases, each relaxed within its symmetry and searched for lower magnetic states in small cells. Those phases were picked from lists of known and predicted crystals by earlier calculations and learned potentials' estimates, so one may have been missed. Unmeasured cells that seem to be only the host with a little of the guest weren't counted.", "The potentials depend on a compound of which our lists have no measured structure. If it isn't really so stable, the defect would usually cost less.", "In our DFT code's runs too the 4f electrons of Dy were held in the core, which can put a potential that is counted from the metal some tenths of an eV off."], "on HSE06": ["Our DFT code then relaxed the perfect cell and ten of the defect's structures in HSE06, on the same lattice. The perfect cell's atoms hardly moved. The valence-band top and the gap of 5.46 eV are HSE06's by our DFT code for the crystal's own cell, whose atoms were relaxed likewise, but on a k-mesh and with its symmetry kept. That widened the gap by 0.01 eV. The 4f electrons of Dy are held in the core, so any band edge, level or trapping that they would bring is left out.", "The study in r²SCAN has these doubts. The closed shell at a charge of −4 came out unstable beside a stable open one, from whose structure it may not have been started. So a lower form or spin of it may have been missed, and its energy and levels aren't settled. The hybrid started only from what was supplied, and from that study's structures and what those became in the other hybrid, so a level beside a charge of −4 isn't settled here either.", "At each structure's end our DFT code searched for a lower electronic state, with the net spin free. The atoms were held in that search, so it can miss a state that is lower only once they have moved. For the states that count it found none more than 0.03 eV lower.", "At a charge of 0 the defect was also relaxed from the structure and spin that it has in DD-RSH-CAM, which gave the state that counts, whose gain on relaxing is from there. Last, this hybrid relaxed the defect straight from each supplied structure. At −3, −4, −5 and −6 that gave the state that counts, whose gain on relaxing is from there.", "With r²SCAN, VASP also relaxed the states that are stable or nearly so in a larger supercell, of 160 atoms whose images lie 15.0 Å apart, and corrected them likewise. That changed their energies by −0.01 eV at +2, 0.00 eV at +1, 0.00 eV at 0, −0.03 eV at −1, −0.09 eV at −2, +0.15 eV at −3, +0.11 eV at −4, +0.11 eV at −5 and +0.09 eV at −6. HSE06 wasn't run in that cell, and its energies at those charges are given the same changes. Any other charge takes the change of the nearest one that was repeated.", "As the Fermi level rises through the gap, the defect's charge seems to go from +2 to 0, then −5, then −6. (+2/0) lies 3.25 eV above the valence-band top and 2.22 eV below the conduction-band bottom. It takes more than one electron at once (negative U), and there the charge +1 lies 0.49 eV higher. (0/−5) isn't settled, and came out 4.68 eV above the valence-band top and 0.78 eV below the conduction-band bottom. It takes more than one electron at once (negative U), and there the charge −1 lies 0.27 eV higher, −2 lies 0.00 eV higher, −3 lies 1.01 eV higher and −4 lies 0.17 eV higher. (−5/−6) lies 5.04 eV above the valence-band top and 0.42 eV below the conduction-band bottom.", "Counting from the valence-band top, the study from r²SCAN's energies, in HSE06's gap of 5.45 eV on r²SCAN's structure, has (+2/0) at 3.16 eV; (0/−2) at 4.58 eV; (−2/−5) at 4.64 eV; (−5/−6) at 5.11 eV. Not all of that study's levels are settled.", "At a charge of +2, it has 6 O at 2.01 Å, where Dy had 6 O at 2.28 Å. At a charge of 0, it has 6 O at 2.09 to 2.55 Å, where Dy had 6 O at 2.28 Å. At a charge of −5, with one unpaired electron and 62% of the atoms' spin on one Sb, it has 6 Dy at 3.10 to 3.64 Å and 6 O at 3.12 to 3.62 Å, where Dy had 6 O at 2.28 Å and 2 Dy at 3.51 Å (of which 2 O are now 3.95 to 4.04 Å away), and lies 0.9 Å off the site, and 3 O atoms have moved 2.2 Å away from the defect's site. At a charge of −6, it has 6 Dy at 3.03 to 3.68 Å and 6 O at 3.27 to 3.67 Å, where Dy had 6 O at 2.28 Å and 2 Dy at 3.51 Å (of which 2 O are now 3.95 Å away), and lies 0.8 Å off the site, and 3 O atoms have moved 2.2 Å away from the defect's site.", "At a charge of −2 it can rearrange, but the best such structure that was found misses being stable by 0.00 eV where it comes nearest: it has 3 O at 2.24 Å, where Dy had 6 O at 2.28 Å (of which 3 O are now 3.07 Å away), and lies 0.8 Å off the site.", "The defect's own relaxation in HSE06 gained 0.02 eV at +2, 0.05 eV at +1, 0.02 eV at 0, 0.01 eV at −1, 0.01 eV at −2, 0.03 eV at −3, 0.03 eV at −4, 0.04 eV at −5 and 0.03 eV at −6.", "The following capture's numbers are only for information, and aren't settled, since one of its two states isn't counted as stable. At a charge of 0 the defect can capture a hole from the valence-band top, which frees 2.75 eV. The atoms then move, by 4.0 amu^½ Å in mass-weighted distance, and give 1.37 eV to phonons, so the emission peaks at 1.38 eV. Of that relaxation, 0.29 eV is the correction for the cell's size, mostly for the ions' polarisation beyond it. The motion and its forces are only those within the cell. By the forces that set off that motion, the phonons' mean energy is 48 meV, and so the Huang–Rhys factor is 29. That makes the band 0.60 eV wide at half its height in the cold, and 0.71 eV at 300 K. The two states' parabolas cross 0.35 eV up, which is the classical barrier to capture without light. Any error in HSE06's gap passes into these energies. This capture is at the level (+1/0), 2.75 eV above the valence-band top and 2.71 eV below the conduction-band bottom. That isn't among the levels above, since the state at a charge of +1 misses being stable by 0.49 eV where it comes nearest. In that state, with one unpaired electron, it has 6 O at 2.15 Å, where Dy had 6 O at 2.28 Å.", "At a charge of −6 the correction for the cell's size is 5.0 eV. It takes the charge as a point, and hasn't been tested here at so high a charge, so what rests on that state is less sure than usual. The study stops at a charge of −6, though the defect may have room for more electrons. So a level may be missing where the Fermi level is high.", "HSE06 often makes so wide a gap too narrow, by a few tenths of an eV or, in the widest, by over 2 eV, so levels may lie further from one edge or both than is given, and one just inside the true gap may be missed."], "on DD-RSH-CAM": ["Our DFT code then relaxed the perfect cell and ten of the defect's structures in DD-RSH-CAM, on the same lattice. The perfect cell's atoms hardly moved. The valence-band top and the gap of 6.73 eV are DD-RSH-CAM's by our DFT code for the crystal's own cell, whose atoms were relaxed likewise, but on a k-mesh and with its symmetry kept. That narrowed the gap by 0.01 eV. The 4f electrons of Dy are held in the core, so any band edge, level or trapping that they would bring is left out. DD-RSH-CAM's share of exact exchange falls from 100% at short range to 25% at long range, which is the inverse of the crystal's electronic permittivity, and is half way between at 0.3 Å.", "The study in r²SCAN has these doubts. The closed shell at a charge of −4 came out unstable beside a stable open one, from whose structure it may not have been started. So a lower form or spin of it may have been missed, and its energy and levels aren't settled. The hybrid started only from what was supplied, and from that study's structures and what those became in the other hybrid, so a level beside a charge of −4 isn't settled here either.", "At each structure's end our DFT code searched for a lower electronic state, with the net spin free. The atoms were held in that search, so it can miss a state that is lower only once they have moved. For the states that count it found none more than 0.03 eV lower.", "At a charge of 0 the defect was also relaxed from the structure and spin that it has in HSE06, which gave no clearly lower state that it holds tightly. Last, this hybrid relaxed the defect straight from each supplied structure. At −3, −4, −5 and −6 that gave the state that counts, whose gain on relaxing is from there.", "With r²SCAN, VASP also relaxed the states that are stable or nearly so in a larger supercell, of 160 atoms whose images lie 15.0 Å apart, and corrected them likewise. That changed their energies by −0.01 eV at +2, 0.00 eV at +1, 0.00 eV at 0, −0.03 eV at −1, −0.09 eV at −2, +0.15 eV at −3, +0.11 eV at −4, +0.11 eV at −5 and +0.09 eV at −6. DD-RSH-CAM wasn't run in that cell, and its energies at those charges are given the same changes. Any other charge takes the change of the nearest one that was repeated.", "As the Fermi level rises through the gap, the defect's charge seems to go from +2 to 0, then −5, then −6. (+2/0) lies 4.38 eV above the valence-band top and 2.34 eV below the conduction-band bottom. It takes more than one electron at once (negative U), and there the charge +1 lies 0.61 eV higher. (0/−5) isn't settled, and came out 5.60 eV above the valence-band top and 1.12 eV below the conduction-band bottom. It takes more than one electron at once (negative U), and there the charge −1 lies 0.39 eV higher, −2 lies 0.13 eV higher, −3 lies 0.96 eV higher and −4 lies 0.15 eV higher. (−5/−6) lies 5.94 eV above the valence-band top and 0.79 eV below the conduction-band bottom.", "Counting from the valence-band top, the study from r²SCAN's energies, in HSE06's gap of 5.5 eV, has (+2/0) at 3.16 eV; (0/−2) at 4.58 eV; (−2/−5) at 4.64 eV; (−5/−6) at 5.11 eV. That puts (+2/0) 2.29 eV, (0/−2) 0.87 eV, (−2/−5) 0.81 eV and (−5/−6) 0.34 eV below HSE06's conduction-band bottom. Not all of that study's levels are settled.", "At a charge of +2, it has 6 O at 2.00 Å, where Dy had 6 O at 2.28 Å. At a charge of 0, it has 4 O at 2.07 to 2.47 Å, where Dy had 6 O at 2.28 Å (of which 2 O are now 2.52 to 2.55 Å away). At a charge of −5, with one unpaired electron and 63% of the atoms' spin on one Sb, it has 6 Dy at 3.13 to 3.65 Å and 6 O at 3.13 to 3.64 Å, where Dy had 6 O at 2.28 Å and 2 Dy at 3.51 Å (of which 2 O are now 3.96 to 4.06 Å away), and lies 0.9 Å off the site, and 3 O atoms have moved 2.2 Å away from the defect's site. At a charge of −6, it has 6 Dy at 3.03 to 3.68 Å and 6 O at 3.28 to 3.68 Å, where Dy had 6 O at 2.28 Å and 2 Dy at 3.51 Å (of which 2 O are now 3.95 Å away), and lies 0.8 Å off the site, and 3 O atoms have moved 2.2 Å away from the defect's site.", "At a charge of −2 it can rearrange, but the best such structure that was found misses being stable by 0.13 eV where it comes nearest: it has 3 O at 2.21 Å, where Dy had 6 O at 2.28 Å (of which 3 O are now 3.09 Å away), and lies 0.8 Å off the site.", "The defect's own relaxation in DD-RSH-CAM gained 0.08 eV at +2, 0.10 eV at +1, 0.24 eV at 0, 0.03 eV at −1, 0.02 eV at −2, 0.04 eV at −3, 0.04 eV at −4, 0.03 eV at −5 and 0.02 eV at −6.", "The following capture's numbers are only for information, and aren't settled, since one of its two states isn't counted as stable. At a charge of −5 the defect can capture a hole from the valence-band top, which frees 5.46 eV. The atoms then move, by 6.8 amu^½ Å in mass-weighted distance, and give 1.45 eV to phonons, so the emission peaks at 4.01 eV. Of that relaxation, 0.33 eV is the correction for the cell's size, mostly for the ions' polarisation beyond it. The motion and its forces are only those within the cell. By the forces that set off that motion, the phonons' mean energy is 31 meV, and so the Huang–Rhys factor is 47. That makes the band 0.50 eV wide at half its height in the cold, and 0.68 eV at 300 K. The two states' parabolas cross 2.8 eV up, which is the classical barrier to capture without light. Any error in DD-RSH-CAM's gap passes into these energies. This capture is at the level (−4/−5), 5.46 eV above the valence-band top and 1.27 eV below the conduction-band bottom. That isn't among the levels above, since the state at a charge of −4 misses being stable by 0.15 eV where it comes nearest. In that state, it has 1 O at 2.09 Å, where Dy had 6 O at 2.28 Å (of which 5 O are now 3.07 to 4.46 Å away), and lies 0.9 Å off the site, and 3 O atoms have moved 2.1 to 2.2 Å away from the defect's site.", "At a charge of −6 the correction for the cell's size is 5.0 eV. It takes the charge as a point, and hasn't been tested here at so high a charge, so what rests on that state is less sure than usual. The study stops at a charge of −6, though the defect may have room for more electrons. So a level may be missing where the Fermi level is high.", "In our tests on oxides of Zn, Cd or main-group metals, DD-RSH-CAM's gap was usually wider than the measured one, in nine of them by 0.7 eV on average. So this gap may be too wide, and levels may lie nearer one edge or both than is given."]}, "run_times": ["HSE06 single point, with a search for lower states, in our DFT code, 2 runs (80 atoms): 390 to 757 s each on 8 vCPUs (AMD EPYC, Intel Xeon).", "HSE06 relaxation, with a search for lower states, in our DFT code, 7 runs (80 atoms): 262 to 1,679 s each on 8 vCPUs (AMD EPYC, Intel Xeon).", "HSE06 band edges of the host in our DFT code (40 atoms): 62 s on 16 vCPUs (AMD EPYC).", "HSE06 relaxation of the host's own cell in our DFT code (40 atoms): 125 s on 8 vCPUs (AMD EPYC).", "HSE06 band edges of the host in our DFT code (40 atoms): 200 s on 8 vCPUs (Intel Xeon).", "DD-RSH-CAM single point, with a search for lower states, in our DFT code (80 atoms): 574 s on 8 vCPUs (AMD EPYC).", "DD-RSH-CAM relaxation, with a search for lower states, in our DFT code, 7 runs (80 atoms): 232 to 2,919 s each on 8 vCPUs (AMD EPYC, Intel Xeon).", "DD-RSH-CAM band edges of the host in our DFT code (40 atoms): 78 s on 16 vCPUs (AMD EPYC).", "DD-RSH-CAM relaxation of the host's own cell in our DFT code (40 atoms): 244 s on 8 vCPUs (AMD EPYC).", "DD-RSH-CAM band edges of the host in our DFT code (40 atoms): 572 s on 8 vCPUs (Intel Xeon).", "HSE06 relaxation, with a search for lower states, in our DFT code, 4 runs (80 atoms): 20 to 32 s each on one H100.", "DD-RSH-CAM relaxation, with a search for lower states, in our DFT code, 4 runs (80 atoms): 27 to 43 s each on one H100.", "DD-RSH-CAM single point, with a search for lower states, in our DFT code (80 atoms): 14 s on one H100.", "HSE06 single point of a reference in our DFT code, 2 runs (2 atoms): 31 to 36 s each on 8 vCPUs (AMD EPYC).", "r²SCAN single point, with a search for lower states, in our DFT code, 6 runs (80 atoms): 59 to 213 s each on 8 vCPUs (AMD EPYC, AMD EPYC 9755, Intel Xeon).", "r²SCAN single point of a reference in our DFT code, 2 runs (2 atoms): 4 to 5 s each on 8 vCPUs (AMD EPYC).", "G₀W₀ of the host in our DFT code (40 atoms): 27 s on 16 vCPUs (Intel Xeon).", "G₀W₀ of a doped supercell in our DFT code, 4 runs (80 atoms): 89 to 270 s each on 16 vCPUs (AMD EPYC, AMD EPYC 9755, Intel Xeon)."]}